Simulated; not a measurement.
{"formula": "K2GaPuBr6", "space_group": "P2_1/c", "property": "orbital make-up of the electronic states", "method": {"name": "r²SCAN+U (U = 1 eV on Pu), with Löwdin's projections of the states", "program": "dft", "known_error": "We haven't tested it with a U on an f shell, and without a U another choice of orbitals often changes a share by 10 to 60% of itself, and typically moves a centre by 0.1 eV, or by 0.3 for an early metal's d and 0.7 for a metal's p."}, "notes": ["The DFT code projects the states on free atoms' orbitals, made orthogonal by Löwdin's method, and our own script averages over energy, so counts and shares are approximate.", "A shell's centre is the mean energy of the middle 80% of its filled states, over all its element's atoms, and its marks are the means around their 10% and 90% points. Its count includes its share of the bonds, so a formally empty shell has one too.", "Energies are from the valence-band top, and states are counted down to −12 eV, or −17 for K 3p, Ga 4s, Ga 4p, Pu 6d and Br 4p. A shell may have gaps between its marks, so its centre is a mean and needn't be a level. Weight in a distant band can pull a mark far out, and the centre too.", "The U lowers the filled states of the shell that it acts on and raises the empty ones, so these figures depend on its size.", "In reality the 5f states of Pu are much changed by spin–orbit coupling and by correlation, which are left out, so their figures are only a rough guide.", "The shares of the highest filled and the lowest empty state are means over any states that are degenerate with them. Those within 0.3 eV can differ, since a flatter band nearby can outweigh that state.", "The rest of the states lies in shells that aren't named, such as most elements' outer s, or in no orbital, as between the atoms. Most metals' empty p shells aren't projected on, so their neighbours' counts and shares take in part of that weight.", "The d shell of Pu is wide enough to take in part of the neighbours' states, so its weight in the filled states can be too high.", "These states are calculated without spin–orbit coupling, which would split Br 4p.", "The remaining notes are on the crystal's structure and ground state.", "r²SCAN+U can choose the wrong magnetic order, or give one to a crystal that really has none."], "caution": "The crystal's structure or ground state is in some doubt; see the notes after the results.", "structure": {"cell": {"a": 7.65, "b": 8.323, "c": 13.261, "beta": 122.95}, "sites": [["K", "4e", 0.2079, 0.0897, 0.7448], ["Ga", "2a", 0, 0, 0], ["Pu", "2d", 0.5, 0, 0.5], ["Br", "4e", 0.1326, 0.1817, 0.4408], ["Br", "4e", 0.2631, 0.7054, 0.4333], ["Br", "4e", 0.388, 0.0455, 0.2569]], "relaxed_in": "r²SCAN+U (U = 1 eV on Pu)", "starting_structure": "a calculated one from the Alexandria database"}, "values": {"filled_shells": {"K 3p": {"electrons_per_atom": 6.0, "centre_eV": -13.12, "lower_mark_eV": -13.2, "upper_mark_eV": -13.1}, "Ga 4s": {"electrons_per_atom": 1.9, "centre_eV": -3.15, "lower_mark_eV": -4.9, "upper_mark_eV": -0.4}, "Ga 4p": {"electrons_per_atom": 0.9, "centre_eV": null, "lower_mark_eV": null, "upper_mark_eV": -2.0}, "Pu 6d": {"electrons_per_atom": 1.9, "centre_eV": null, "lower_mark_eV": null, "upper_mark_eV": -2.1}, "Pu 5f": {"electrons_per_atom": 5.3, "centre_eV": -0.84, "lower_mark_eV": -2.2, "upper_mark_eV": -0.3}, "Br 4p": {"electrons_per_atom": 5.4, "centre_eV": -2.27, "lower_mark_eV": -3.2, "upper_mark_eV": -1.4}}, "shares_within_0.3_eV_of_the_valence_band_top_percent": {"Pu 5f": 62, "Br 4p": 24, "Ga 4s": 12, "Pu 6d": 1, "the rest": 1}, "shares_within_0.3_eV_of_the_conduction_band_bottom_percent": {"Pu 5f": 91, "Br 4p": 6, "Ga 4p": 1, "the rest": 1}, "shares_of_the_highest_filled_state_percent": {"Br 4p": 48, "Pu 5f": 25, "Ga 4s": 25, "the rest": 2}, "shares_of_the_lowest_empty_state_percent": {"Pu 5f": 92, "Br 4p": 4, "Ga 4p": 2, "the rest": 2}, "other_spins_edge_below_the_valence_band_top_eV": 0.35, "other_spins_edge_above_the_conduction_band_bottom_eV": 1.67, "top_and_bottom_have_opposite_spins": false}, "ground_state": {"method": "r²SCAN+U", "program": "dft", "energy_above_hull_meV_per_atom": 58, "magnetic_order": "ferromagnetic", "kind_of_order_is_decided_in_this_method": false}, "notes_on_the_results": {"notes": ["Part of Ga 4p lies far down, among the s bands, which pull its lower mark down to −14.4 eV, and can pull its centre too, which comes out at −4.40 eV, so neither is given as a value.", "Part of Pu 6d lies far down, among the s bands, which pull its lower mark down to −14.5 eV, and can pull its centre too, which comes out at −4.84 eV, so neither is given as a value.", "The highest energy at which K 3p holds most of the states is −13.04 eV, and the next band begins 8.05 eV above that.", "The remaining notes are on the crystal's structure and ground state.", "The ground state's moments on plutonium are the spins alone, without the orbital moments that spin–orbit coupling brings. The real moments on plutonium, and their order, may be quite different, or they may vanish.", "The magnetic order is undecided, since the lowest states are too close to rank with confidence. The spins lie 7.7 Å or more apart and hardly couple, so they would be paramagnetic at all but the lowest temperatures.", "The gap depends on the order: in r²SCAN+U and on the same k-points, another state, with opposed spins and no net moment, has a gap that is 0.11 eV wider.", "The electrons with a U may settle in several states, and this is the lowest that a search found in this cell."]}, "run_times": {"this_property": ["r²SCAN+U single point with density of states (20 atoms, 36 k-points, 280-point k-mesh for the density of states, spin-polarised): 4.8 min on 16 vCPUs (Intel Xeon)."]}}